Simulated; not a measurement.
{"material": "TiAl on In₂AsP(110)", "family": "semiconductors under one contact", "design": {"semiconductor": "In2AsP", "face": "(110)", "contact": "TiAl"}, "name": "TiAl on In₂AsP(110)", "semiconductor": "In2AsP", "semiconductor_face": "(110)", "contact": "TiAl", "contact_structure": "L1₀", "contact_space_group": "P4/mmm", "spin": "none, so any magnetic order is left out", "terminating_element": null, "segregated_element": null, "method": "Periodic cells of alternating semiconductor and contact, each with two interfaces and its own orientation of the contact, which takes the strain. The learned potential PET-MAD chose each cell's endings and arrangement. Our DFT code then relaxed all but the semiconductor's middle in r²SCAN (PAW, 480 eV). A barrier joins r²SCAN's Fermi level to the bulk's HSE06 band edges through the electrostatic potential in that middle, with spin–orbit coupling in the valence edge. It and the interface energy are means of the cell's two interfaces. The interface energy is against the bulk semiconductor and the strained contact, whose strain energy is the learned potential's, at the chemical potentials given, which are in the middle of any range that is left free, and against the pure element for any added atoms. That with no reservoir has each cell at the potentials that favour it least, of those that the two crystals allow with the difference between the two mixed elements held as given. A relaxation has settled once its forces are under 0.12 eV/Å and the next step promises under 0.03 eV, or once they are under 0.35 eV/Å and two steps have gained under 0.03 eV.", "check_against_measurements": {"summary": "The calculated electron barriers were compared with 84 published values, for cleanly laid metals and a few silicides on 16 semiconductors, and their difference between two semiconductors under one contact was 0.42 eV off (root mean square), or 0.38 eV without two partly finished cases. Diamond, SiC, GaN and ZnO were then set aside, as their barriers had been 0.6 to 1.2 eV off in separate checks of changing the contact, and on the other eleven it was 0.30 eV off, against 0.58 eV for predicting none, with barriers that were 0.16 eV too low on average, and nearly 0.4 eV on ZnS, ZnTe and CdTe. The difference between two contacts on one III–V crystal was worse than predicting none, and so was that between two nitrides or other such compounds on Si or Ge. On Ge, counting a later comparison, six of the seven contacts that were calculated under 0.35 eV measure 0.49 to 0.60. The ordered alloys, InAs, GaSb, AlSb, AlP, BP, BAs, BeTe, CdSe, the polar faces of CdS, compound contacts on any of these but Si and Ge, hole barriers, interface energies and the effect of changing the face are unchecked.", "properties": {"electron barrier": {"bar": "missed, with an error in a change of 0.42 eV, against a bar of 0.40 and 1.50 for predicting no change, once two partly finished cases are counted", "least_change_taken_as_resolved": "0.45 eV"}}, "failed": {"a barrier's change between two contacts on one III–V crystal": "an error in a change of 0.22 eV, against a bar of 0.40 and 0.17 for predicting no change", "a barrier's change between two nitrides or other such compounds on Si or Ge": "an error in a change of 0.36 eV, against a bar of 0.40 and 0.26 for predicting no change"}}, "notes": ["arsenic's chemical potential is against its layers as r²SCAN relaxed them, which lie much further apart than in grey arsenic", "every interface is clean and at 0 K; the search lets the outer 3 to 4 Å of each crystal mix, which for a reactive metal can take up most or all of the contact, as that may be only 11 Å thick", "the search is short and can miss the lowest arrangement, and the barriers have no image lowering or band bending", "the k-mesh is shifted to leave out the zone's centre, so states at a band's very edge aren't sampled; a negative barrier means that the Fermi level lies in the band, and its size is rough", "VASP supplied the band edges' small steps from the k-mesh to the true extrema, and the spin–orbit shift", "the two mixed elements' chemical potentials differ as the energies of formation of InAs and InP do, or as nearly as the contact allows", "In₂AsP is an ordered crystal, which stands for the alloy with equal parts"], "caution": "Some of these results are doubtful; see the notes after them.", "electron_barrier_eV": -0.16, "hole_barrier_eV": 0.91, "hse06_band_gap_eV": 0.75, "interface_energy_J_per_m2": 0.2, "interface_energy_with_no_reservoir_J_per_m2": 0.86, "values_are": "means over the cells", "cells_without_a_result": 0, "barrier_standard_error_eV": 0.07, "barrier_standard_error_is": "from the 0.14 eV by which such a contact's cells usually scatter", "chemical_potentials_against_the_elements_eV": {"In": -0.37, "As": -0.39, "P": -0.37, "Ti": -0.45, "Al": -0.45}, "cells": [{"contact_face": "(110)", "contact_strains_percent": [0.7, -1.5], "area_angstrom2": 102.0, "formula": "Al36As24In46P27Ti47", "electron_barrier_eV": -0.11, "hole_barrier_eV": 0.86, "interface_energy_J_per_m2": 0.2, "rough_electron_barriers_at_the_semiconductors_upper_and_lower_faces_from_the_field_in_its_middle_eV": [-0.23, 0.02], "depth_of_the_deepest_atom_whose_bonding_differs_from_the_bulks_angstrom": 4.1, "k_mesh": [4, 2, 1], "largest_force_eV_per_angstrom": 0.076, "relaxation_settled": true, "thickest_mixed_layer_angstrom": 1.3, "contact_atoms": 83, "contact_atoms_over_3.6_angstrom_from_the_semiconductors": 47, "structure_from_the_learned_potential": {"lattice_angstrom": [[8.496, 0.0, 0.0], [0.0, 12.002, 0.0], [3.25, -2.941, 37.801]], "species": ["Ti", "Ti", "Ti", "Ti", "Ti", "Ti", "Ti", "Ti", "Ti", "Al", "Al", "Al", "Al", "Al", "Al", "Al", "Al", "Al", "Ti", "Ti", "Ti", "Ti", "Ti", "Ti", "Ti", "Ti", "Ti", "P", "P", "P", "P", "As", "In", "As", "As", "In", "As", "In", "In", "In", "P", "In", "In", "P", "In", "In", "P", "P", "As", "As", "As", "As", "In", "In", "In", "In", "In", "P", "In", "P", "In", "P", "In", "P", "As", "As", "As", "As", "In", "In", "In", "In", "In", "P", "In", "P", "In", "P", "In", "P", "As", "As", "As", "As", "In", "In", "In", "In", "In", "P", "In", "P", "In", "P", "In", "P", "In", "As", "In", "In", "In", "As", "As", "As", "P", "In", "P", "P", "In", "P", "In", "In", "In", "In", "In", "In", "As", "As", "Ti", "In", "Ti", "As", "As", "P", "P", "P", "Ti", "Ti", "Ti", "Ti", "Ti", "Ti", "Ti", "Ti", "Ti", "Al", "Al", "Al", "Al", "Al", "Al", "Al", "Al", "Al", "Ti", "Ti", "Ti", "Ti", "Ti", "Ti", "Ti", "Ti", "Ti", "Al", "Al", "Al", "Al", "Al", "Al", "Al", "Al", "Al", "Ti", "Ti", "Ti", "Ti", "Ti", "Ti", "Ti", "Ti", "Ti", "Al", "Al", "Al", "Al", "Al", "Al", "Al", "Al", "Al"], "cartesian_positions_angstrom": [[8.018, 11.396, -15.026], [7.033, 2.071, -15.002], [5.162, 7.392, -15.003], [1.398, 6.062, -14.993], [4.234, 10.051, -14.984], [2.322, 3.412, -14.976], [0.464, 8.749, -14.977], [3.276, 0.726, -14.974], [6.086, 4.733, -14.962], [5.644, 0.054, -13.7], [0.918, 1.374, -13.682], [7.538, 6.743, -13.675], [2.799, 8.07, -13.666], [4.666, 2.726, -13.635], [8.439, 4.051, -13.597], [6.61, 9.392, -13.602], [3.747, 5.39, -13.558], [1.893, 10.712, -13.529], [5.209, 7.412, -12.156], [2.229, 3.354, -12.112], [8.006, 11.377, -12.091], [7.028, 2.024, -12.084], [6.178, 4.753, -12.08], [1.337, 6.009, -12.069], [4.33, 10.058, -12.014], [0.426, 8.698, -11.991], [3.337, 0.656, -11.962], [5.792, 11.992, -11.332], [0.837, 1.342, -11.273], [2.796, 7.988, -11.26], [7.523, 6.727, -11.26], [4.624, 2.855, -11.045], [4.048, 5.584, -10.212], [1.511, 4.787, -9.866], [8.228, 10.333, -9.757], [6.029, 8.844, -9.737], [3.68, 11.011, -9.691], [7.188, 3.62, -9.441], [2.382, 2.361, -9.336], [1.955, 9.149, -9.04], [6.499, 1.674, -7.573], [8.27, 5.878, -7.578], [8.414, 11.956, -7.518], [6.268, 7.564, -7.457], [4.491, 0.069, -7.424], [4.188, 6.073, -7.421], [1.953, 7.373, -7.282], [2.173, 1.246, -7.182], [0.0, 10.502, -5.309], [0.0, 4.501, -5.309], [4.248, 10.502, -5.309], [4.248, 4.501, -5.309], [6.372, 8.954, -5.309], [6.372, 2.953, -5.309], [2.124, 8.954, -5.309], [2.124, 2.953, -5.309], [0.0, 0.047, -3.186], [6.372, 7.501, -3.186], [0.0, 6.048, -3.186], [6.372, 1.5, -3.186], [4.248, 0.047, -3.186], [2.124, 7.501, -3.186], [4.248, 6.048, -3.186], [2.124, 1.5, -3.186], [0.0, 10.502, -1.062], [0.0, 4.501, -1.062], [4.248, 10.502, -1.062], [4.248, 4.501, -1.062], [6.372, 8.954, -1.062], [6.372, 2.953, -1.062], [2.124, 8.954, -1.062], [2.124, 2.953, -1.062], [0.0, 0.047, 1.062], [6.372, 7.501, 1.062], [0.0, 6.048, 1.062], [6.372, 1.5, 1.062], [4.248, 0.047, 1.062], [2.124, 7.501, 1.062], [4.248, 6.048, 1.062], [2.124, 1.5, 1.062], [0.0, 10.502, 3.186], [0.0, 4.501, 3.186], [4.248, 10.502, 3.186], [4.248, 4.501, 3.186], [6.372, 8.954, 3.186], [6.372, 2.953, 3.186], [2.124, 8.954, 3.186], [2.124, 2.953, 3.186], [0.0, 0.047, 5.309], [6.372, 7.501, 5.309], [0.0, 6.048, 5.309], [6.372, 1.5, 5.309], [4.248, 0.047, 5.309], [2.124, 7.501, 5.309], [4.248, 6.048, 5.309], [2.124, 1.5, 5.309], [6.329, 9.022, 7.33], [0.021, 10.453, 7.378], [6.323, 2.969, 7.371], [2.174, 8.958, 7.394], [2.12, 2.948, 7.457], [8.491, 4.52, 7.501], [4.224, 10.565, 7.5], [4.224, 4.562, 7.557], [6.349, 1.282, 9.349], [0.054, 6.343, 9.393], [6.421, 7.723, 9.509], [2.005, 1.49, 9.576], [0.008, 11.795, 9.638], [2.312, 7.575, 9.74], [4.128, 11.95, 9.779], [4.519, 5.981, 9.827], [6.221, 3.241, 10.829], [1.857, 9.874, 11.033], [6.925, 9.668, 11.209], [1.563, 2.729, 11.794], [8.187, 5.618, 11.976], [3.361, 4.686, 12.133], [1.827, 6.768, 12.22], [4.256, 10.663, 12.528], [5.881, 5.153, 12.711], [0.556, 8.835, 13.213], [7.907, 11.875, 13.265], [5.208, 7.617, 13.336], [3.154, 1.059, 13.414], [6.683, 2.858, 13.464], [6.571, 9.742, 14.135], [0.052, 4.424, 14.193], [7.502, 6.996, 14.199], [4.334, 3.158, 14.214], [2.945, 8.492, 14.231], [1.73, 11.101, 14.251], [5.638, 0.616, 14.285], [0.768, 1.775, 14.34], [3.673, 5.856, 14.375], [6.059, 5.071, 15.631], [1.358, 6.472, 15.662], [4.206, 10.494, 15.714], [5.183, 7.791, 15.794], [0.402, 9.093, 15.795], [2.235, 3.803, 15.812], [7.917, 11.776, 15.822], [3.199, 1.118, 15.838], [6.965, 2.484, 15.878], [2.781, 8.451, 17.098], [1.813, 11.109, 17.125], [8.401, 4.463, 17.121], [6.533, 9.785, 17.125], [7.498, 7.109, 17.122], [4.612, 3.134, 17.151], [5.572, 0.454, 17.172], [3.712, 5.802, 17.175], [0.848, 1.781, 17.198], [5.13, 7.797, 18.572], [1.339, 6.458, 18.539], [6.062, 5.124, 18.55], [4.172, 10.456, 18.548], [0.395, 9.121, 18.555], [3.214, 1.123, 18.595], [7.936, 11.781, 18.584], [2.269, 3.793, 18.574], [6.987, 2.459, 18.599], [6.523, 9.788, 19.975], [2.761, 8.454, 19.952], [7.482, 7.122, 19.971], [5.573, 0.458, 19.998], [1.809, 11.125, 19.969], [4.637, 3.127, 19.982], [0.855, 1.789, 20.007], [3.701, 5.798, 19.976], [8.416, 4.461, 19.968], [5.126, 7.792, 21.404], [1.344, 6.458, 21.388], [6.057, 5.127, 21.367], [4.166, 10.46, 21.368], [0.391, 9.124, 21.363], [3.212, 1.129, 21.409], [7.932, 11.786, 21.389], [2.281, 3.794, 21.378], [6.992, 2.46, 21.406]]}, "structure_relaxed_in_r2scan": {"lattice_angstrom": [[8.496, 0.0, 0.0], [0.0, 12.002, 0.0], [3.249, -2.945, 37.774]], "species": ["Ti", "Ti", "Ti", "Ti", "Ti", "Ti", "Ti", "Ti", "Ti", "Al", "Al", "Al", "Al", "Al", "Al", "Al", "Al", "Al", "Ti", "Ti", "Ti", "Ti", "Ti", "Ti", "Ti", "Ti", "Ti", "P", "P", "P", "P", "As", "In", "As", "As", "In", "As", "In", "In", "In", "P", "In", "In", "P", "In", "In", "P", "P", "As", "As", "As", "As", "In", "In", "In", "In", "In", "P", "In", "P", "In", "P", "In", "P", "As", "As", "As", "As", "In", "In", "In", "In", "In", "P", "In", "P", "In", "P", "In", "P", "As", "As", "As", "As", "In", "In", "In", "In", "In", "P", "In", "P", "In", "P", "In", "P", "In", "As", "In", "In", "In", "As", "As", "As", "P", "In", "P", "P", "In", "P", "In", "In", "In", "In", "In", "In", "As", "As", "Ti", "In", "Ti", "As", "As", "P", "P", "P", "Ti", "Ti", "Ti", "Ti", "Ti", "Ti", "Ti", "Ti", "Ti", "Al", "Al", "Al", "Al", "Al", "Al", "Al", "Al", "Al", "Ti", "Ti", "Ti", "Ti", "Ti", "Ti", "Ti", "Ti", "Ti", "Al", "Al", "Al", "Al", "Al", "Al", "Al", "Al", "Al", "Ti", "Ti", "Ti", "Ti", "Ti", "Ti", "Ti", "Ti", "Ti", "Al", "Al", "Al", "Al", "Al", "Al", "Al", "Al", "Al"], "cartesian_positions_angstrom": [[8.036, 11.397, -15.027], [7.049, 2.062, -14.998], [5.161, 7.394, -14.992], [1.4, 6.069, -14.993], [4.228, 10.046, -14.98], [2.34, 3.403, -14.991], [0.475, 8.74, -14.978], [3.285, 0.72, -14.967], [6.097, 4.732, -14.956], [5.659, 0.06, -13.677], [0.939, 1.372, -13.671], [7.535, 6.748, -13.655], [2.799, 8.068, -13.649], [4.672, 2.733, -13.61], [8.454, 4.06, -13.593], [6.62, 9.407, -13.588], [3.742, 5.388, -13.549], [1.886, 10.703, -13.515], [5.223, 7.443, -12.155], [2.218, 3.356, -12.132], [8.016, 11.381, -12.095], [7.117, 2.073, -12.087], [6.202, 4.757, -12.054], [1.306, 6.022, -12.054], [4.31, 10.061, -12.006], [0.417, 8.702, -11.981], [3.294, 0.61, -11.962], [5.802, 12.022, -11.322], [0.883, 1.318, -11.277], [2.794, 7.997, -11.268], [7.508, 6.722, -11.239], [4.641, 2.806, -11.057], [4.034, 5.562, -10.289], [1.509, 4.77, -9.872], [8.243, 10.342, -9.733], [6.002, 8.872, -9.748], [3.676, 10.992, -9.673], [7.18, 3.643, -9.432], [2.386, 2.355, -9.358], [1.954, 9.121, -9.032], [6.491, 1.691, -7.561], [8.236, 5.874, -7.605], [8.398, 11.96, -7.524], [6.259, 7.594, -7.46], [4.493, 0.082, -7.422], [4.188, 6.089, -7.44], [1.935, 7.351, -7.266], [2.173, 1.247, -7.189], [0.0, 10.502, -5.309], [0.0, 4.501, -5.309], [4.248, 10.502, -5.309], [4.248, 4.501, -5.309], [6.372, 8.954, -5.309], [6.372, 2.953, -5.309], [2.124, 8.954, -5.309], [2.124, 2.953, -5.309], [0.0, 0.047, -3.186], [6.372, 7.501, -3.186], [0.0, 6.048, -3.186], [6.372, 1.5, -3.186], [4.248, 0.047, -3.186], [2.124, 7.501, -3.186], [4.248, 6.048, -3.186], [2.124, 1.5, -3.186], [0.0, 10.502, -1.062], [0.0, 4.501, -1.062], [4.248, 10.502, -1.062], [4.248, 4.501, -1.062], [6.372, 8.954, -1.062], [6.372, 2.953, -1.062], [2.124, 8.954, -1.062], [2.124, 2.953, -1.062], [0.0, 0.047, 1.062], [6.372, 7.501, 1.062], [0.0, 6.048, 1.062], [6.372, 1.5, 1.062], [4.248, 0.047, 1.062], [2.124, 7.501, 1.062], [4.248, 6.048, 1.062], [2.124, 1.5, 1.062], [0.0, 10.502, 3.186], [0.0, 4.501, 3.186], [4.248, 10.502, 3.186], [4.248, 4.501, 3.186], [6.372, 8.954, 3.186], [6.372, 2.953, 3.186], [2.124, 8.954, 3.186], [2.124, 2.953, 3.186], [0.0, 0.047, 5.309], [6.372, 7.501, 5.309], [0.0, 6.048, 5.309], [6.372, 1.5, 5.309], [4.248, 0.047, 5.309], [2.124, 7.501, 5.309], [4.248, 6.048, 5.309], [2.124, 1.5, 5.309], [6.321, 9.02, 7.348], [0.009, 10.472, 7.39], [6.327, 2.974, 7.379], [2.164, 8.98, 7.394], [2.113, 2.93, 7.479], [8.492, 4.53, 7.503], [4.221, 10.583, 7.499], [4.215, 4.556, 7.544], [6.363, 1.281, 9.336], [0.044, 6.36, 9.413], [6.395, 7.715, 9.531], [1.992, 1.493, 9.618], [0.003, 11.774, 9.705], [2.289, 7.623, 9.721], [4.143, 11.982, 9.808], [4.454, 6.0, 9.815], [6.197, 3.235, 10.827], [1.918, 9.908, 11.072], [6.841, 9.726, 11.194], [1.51, 2.817, 11.814], [8.221, 5.596, 11.982], [3.388, 4.738, 12.137], [1.85, 6.807, 12.238], [4.261, 10.651, 12.56], [5.886, 5.134, 12.74], [0.539, 8.839, 13.205], [7.902, 11.874, 13.256], [5.206, 7.619, 13.339], [3.154, 1.054, 13.396], [6.668, 2.88, 13.499], [6.569, 9.739, 14.151], [0.077, 4.399, 14.188], [7.512, 6.975, 14.195], [4.296, 3.185, 14.171], [2.96, 8.496, 14.224], [1.73, 11.1, 14.22], [5.616, 0.659, 14.286], [0.792, 1.759, 14.349], [3.687, 5.873, 14.419], [6.062, 5.045, 15.608], [1.36, 6.471, 15.677], [4.213, 10.5, 15.694], [5.194, 7.796, 15.789], [0.407, 9.09, 15.781], [2.235, 3.813, 15.812], [7.922, 11.775, 15.804], [3.207, 1.119, 15.808], [6.993, 2.471, 15.887], [2.783, 8.446, 17.095], [1.824, 11.114, 17.105], [8.392, 4.465, 17.128], [6.534, 9.784, 17.121], [7.5, 7.105, 17.124], [4.62, 3.132, 17.14], [5.571, 0.459, 17.158], [3.72, 5.806, 17.192], [0.863, 1.785, 17.196], [5.14, 7.796, 18.572], [1.343, 6.455, 18.536], [6.065, 5.119, 18.546], [4.179, 10.448, 18.53], [0.4, 9.115, 18.549], [3.22, 1.118, 18.582], [7.945, 11.781, 18.569], [2.272, 3.794, 18.569], [6.994, 2.457, 18.594], [6.528, 9.785, 19.968], [2.766, 8.448, 19.939], [7.487, 7.119, 19.969], [5.572, 0.446, 19.978], [1.822, 11.123, 19.956], [4.645, 3.12, 19.971], [0.867, 1.784, 19.993], [3.704, 5.79, 19.973], [8.417, 4.456, 19.96], [5.134, 7.784, 21.392], [1.346, 6.454, 21.384], [6.061, 5.117, 21.352], [4.173, 10.45, 21.347], [0.402, 9.117, 21.351], [3.219, 1.121, 21.396], [7.942, 11.784, 21.371], [2.285, 3.79, 21.368], [7.0, 2.452, 21.396]]}}, {"contact_face": "(110)", "contact_strains_percent": [0.8, -1.6], "area_angstrom2": 102.0, "formula": "Al36As25In47P27Ti47", "electron_barrier_eV": -0.04, "hole_barrier_eV": 0.79, "interface_energy_J_per_m2": 0.26, "rough_electron_barriers_at_the_semiconductors_upper_and_lower_faces_from_the_field_in_its_middle_eV": [0.02, -0.09], "depth_of_the_deepest_atom_whose_bonding_differs_from_the_bulks_angstrom": 4.3, "k_mesh": [4, 2, 1], "largest_force_eV_per_angstrom": 0.083, "relaxation_settled": true, "thickest_mixed_layer_angstrom": 1.8, "contact_atoms": 83, "contact_atoms_over_3.6_angstrom_from_the_semiconductors": 46, "structure_from_the_learned_potential": {"lattice_angstrom": [[8.496, 0.0, 0.0], [0.0, 12.002, 0.0], [-3.765, -4.182, 38.237]], "species": ["Ti", "Ti", "Ti", "Ti", "Ti", "Ti", "Ti", "Ti", "Ti", "Al", "Al", "Al", "Al", "Al", "Al", "Al", "Al", "Al", "Ti", "Ti", "Ti", "Ti", "Ti", "Ti", "Ti", "Ti", "Ti", "P", "P", "P", "As", "As", "As", "As", "In", "In", "As", "In", "Ti", "In", "In", "In", "P", "P", "In", "P", "In", "In", "In", "P", "As", "As", "As", "As", "In", "In", "In", "In", "In", "P", "In", "P", "In", "P", "In", "P", "As", "As", "As", "As", "In", "In", "In", "In", "In", "P", "In", "P", "In", "P", "In", "P", "As", "As", "As", "As", "In", "In", "In", "In", "In", "P", "In", "P", "In", "P", "In", "P", "In", "As", "In", "As", "In", "As", "In", "As", "P", "In", "P", "In", "P", "In", "In", "P", "In", "In", "In", "As", "As", "In", "In", "Ti", "As", "As", "P", "P", "P", "P", "Ti", "Ti", "Ti", "Ti", "Ti", "Ti", "Ti", "Ti", "Ti", "Al", "Al", "Al", "Al", "Al", "Al", "Al", "Al", "Al", "Ti", "Ti", "Ti", "Ti", "Ti", "Ti", "Ti", "Ti", "Ti", "Al", "Al", "Al", "Al", "Al", "Al", "Al", "Al", "Al", "Ti", "Ti", "Ti", "Ti", "Ti", "Ti", "Ti", "Ti", "Ti", "Al", "Al", "Al", "Al", "Al", "Al", "Al", "Al", "Al"], "cartesian_positions_angstrom": [[6.221, 9.314, -15.395], [3.407, 5.286, -15.396], [3.412, 9.315, -15.393], [0.586, 9.316, -15.391], [3.412, 1.317, -15.387], [6.244, 1.304, -15.35], [0.567, 5.298, -15.351], [6.242, 5.298, -15.332], [0.566, 1.31, -15.323], [1.994, 7.301, -14.072], [1.988, 11.318, -14.057], [7.646, 7.343, -14.049], [7.656, 11.273, -14.039], [4.858, 3.296, -14.026], [1.962, 3.3, -14.026], [4.797, 11.335, -14.0], [4.825, 7.28, -13.977], [7.67, 3.311, -13.865], [3.432, 5.226, -12.58], [3.421, 9.308, -12.55], [3.421, 1.388, -12.519], [6.142, 9.365, -12.497], [6.251, 1.228, -12.47], [0.594, 9.265, -12.413], [6.289, 5.344, -12.398], [0.495, 1.211, -12.393], [0.528, 5.498, -12.392], [2.239, 7.239, -11.624], [7.504, 11.229, -11.595], [7.474, 7.476, -11.587], [2.169, 11.376, -11.503], [1.71, 3.319, -11.457], [4.984, 3.228, -11.382], [4.562, 9.102, -10.334], [4.774, 11.765, -10.341], [4.687, 6.359, -10.245], [7.824, 5.087, -10.008], [7.431, 2.425, -9.943], [0.705, 7.323, -9.83], [0.669, 10.266, -9.483], [3.217, 3.451, -9.17], [6.775, 8.766, -9.032], [1.77, 7.575, -7.586], [6.613, 1.595, -7.491], [3.783, 5.914, -7.49], [2.351, 1.611, -7.465], [4.463, 0.105, -7.477], [0.218, 0.103, -7.425], [8.166, 5.996, -7.347], [6.004, 7.281, -7.134], [0.0, 10.502, -5.309], [0.0, 4.501, -5.309], [4.248, 10.502, -5.309], [4.248, 4.501, -5.309], [6.372, 8.954, -5.309], [6.372, 2.953, -5.309], [2.124, 8.954, -5.309], [2.124, 2.953, -5.309], [0.0, 0.047, -3.186], [6.372, 7.501, -3.186], [0.0, 6.048, -3.186], [6.372, 1.5, -3.186], [4.248, 0.047, -3.186], [2.124, 7.501, -3.186], [4.248, 6.048, -3.186], [2.124, 1.5, -3.186], [0.0, 10.502, -1.062], [0.0, 4.501, -1.062], [4.248, 10.502, -1.062], [4.248, 4.501, -1.062], [6.372, 8.954, -1.062], [6.372, 2.953, -1.062], [2.124, 8.954, -1.062], [2.124, 2.953, -1.062], [0.0, 0.047, 1.062], [6.372, 7.501, 1.062], [0.0, 6.048, 1.062], [6.372, 1.5, 1.062], [4.248, 0.047, 1.062], [2.124, 7.501, 1.062], [4.248, 6.048, 1.062], [2.124, 1.5, 1.062], [0.0, 10.502, 3.186], [0.0, 4.501, 3.186], [4.248, 10.502, 3.186], [4.248, 4.501, 3.186], [6.372, 8.954, 3.186], [6.372, 2.953, 3.186], [2.124, 8.954, 3.186], [2.124, 2.953, 3.186], [0.0, 0.047, 5.309], [6.372, 7.501, 5.309], [0.0, 6.048, 5.309], [6.372, 1.5, 5.309], [4.248, 0.047, 5.309], [2.124, 7.501, 5.309], [4.248, 6.048, 5.309], [2.124, 1.5, 5.309], [6.356, 9.035, 7.334], [0.007, 10.529, 7.422], [6.388, 2.93, 7.419], [0.024, 4.489, 7.451], [2.164, 2.926, 7.458], [4.212, 10.492, 7.454], [2.074, 8.933, 7.47], [4.244, 4.506, 7.471], [6.189, 7.442, 9.322], [8.422, 6.181, 9.454], [6.537, 1.367, 9.478], [3.977, 6.07, 9.594], [2.271, 1.496, 9.591], [4.334, 11.918, 9.64], [0.204, 11.959, 9.648], [1.966, 7.714, 9.823], [6.782, 3.375, 11.019], [0.402, 9.647, 11.276], [5.832, 8.61, 11.5], [0.598, 4.689, 11.644], [4.49, 4.618, 11.744], [3.289, 2.256, 11.864], [4.041, 11.066, 12.379], [0.977, 7.04, 12.529], [3.504, 7.221, 13.234], [1.231, 11.326, 13.309], [7.08, 7.046, 13.384], [6.636, 11.229, 13.446], [1.18, 2.926, 13.513], [6.513, 3.034, 13.553], [2.514, 4.921, 14.164], [8.154, 9.257, 14.194], [5.322, 5.22, 14.204], [5.332, 9.059, 14.216], [8.194, 4.874, 14.226], [2.44, 9.294, 14.315], [5.286, 1.108, 14.342], [8.124, 1.194, 14.35], [2.546, 1.143, 14.452], [1.068, 7.088, 15.53], [3.864, 7.127, 15.786], [3.93, 3.146, 15.81], [6.754, 7.12, 15.807], [3.91, 11.113, 15.835], [6.716, 11.131, 15.863], [1.051, 11.161, 15.897], [1.088, 3.099, 15.947], [6.717, 3.122, 15.945], [8.154, 9.104, 17.134], [2.476, 5.154, 17.152], [5.301, 9.113, 17.167], [2.462, 9.102, 17.169], [5.304, 5.151, 17.182], [8.152, 5.146, 17.186], [5.294, 1.115, 17.215], [8.142, 1.115, 17.249], [2.495, 1.117, 17.27], [6.724, 11.104, 18.622], [6.718, 7.132, 18.601], [6.722, 3.134, 18.644], [3.893, 11.103, 18.628], [3.895, 7.13, 18.604], [3.895, 3.142, 18.614], [1.057, 11.106, 18.636], [1.06, 7.125, 18.579], [1.062, 3.137, 18.65], [5.301, 1.111, 20.041], [5.302, 9.129, 20.033], [5.305, 5.134, 20.022], [2.48, 1.12, 20.057], [2.476, 9.116, 20.029], [2.472, 5.138, 20.016], [8.14, 1.12, 20.038], [8.143, 9.108, 20.004], [8.142, 5.144, 20.024], [6.718, 11.111, 21.429], [6.716, 7.138, 21.423], [6.716, 3.123, 21.425], [3.89, 11.116, 21.481], [3.895, 7.13, 21.431], [3.893, 3.127, 21.434], [1.065, 11.113, 21.433], [1.06, 7.134, 21.433], [1.062, 3.122, 21.451]]}, "structure_relaxed_in_r2scan": {"lattice_angstrom": [[8.496, 0.0, 0.0], [0.0, 12.002, 0.0], [-3.78, -4.192, 38.226]], "species": ["Ti", "Ti", "Ti", "Ti", "Ti", "Ti", "Ti", "Ti", "Ti", "Al", "Al", "Al", "Al", "Al", "Al", "Al", "Al", "Al", "Ti", "Ti", "Ti", "Ti", "Ti", "Ti", "Ti", "Ti", "Ti", "P", "P", "P", "As", "As", "As", "As", "In", "In", "As", "In", "Ti", "In", "In", "In", "P", "P", "In", "P", "In", "In", "In", "P", "As", "As", "As", "As", "In", "In", "In", "In", "In", "P", "In", "P", "In", "P", "In", "P", "As", "As", "As", "As", "In", "In", "In", "In", "In", "P", "In", "P", "In", "P", "In", "P", "As", "As", "As", "As", "In", "In", "In", "In", "In", "P", "In", "P", "In", "P", "In", "P", "In", "As", "In", "As", "In", "As", "In", "As", "P", "In", "P", "In", "P", "In", "In", "P", "In", "In", "In", "As", "As", "In", "In", "Ti", "As", "As", "P", "P", "P", "P", "Ti", "Ti", "Ti", "Ti", "Ti", "Ti", "Ti", "Ti", "Ti", "Al", "Al", "Al", "Al", "Al", "Al", "Al", "Al", "Al", "Ti", "Ti", "Ti", "Ti", "Ti", "Ti", "Ti", "Ti", "Ti", "Al", "Al", "Al", "Al", "Al", "Al", "Al", "Al", "Al", "Ti", "Ti", "Ti", "Ti", "Ti", "Ti", "Ti", "Ti", "Ti", "Al", "Al", "Al", "Al", "Al", "Al", "Al", "Al", "Al"], "cartesian_positions_angstrom": [[6.237, 9.316, -15.398], [3.421, 5.28, -15.404], [3.422, 9.32, -15.402], [0.602, 9.314, -15.364], [3.426, 1.337, -15.397], [6.253, 1.312, -15.352], [0.579, 5.31, -15.358], [6.252, 5.303, -15.331], [0.578, 1.312, -15.336], [2.022, 7.302, -14.059], [2.008, 11.333, -14.051], [7.654, 7.344, -14.034], [7.668, 11.289, -14.033], [4.888, 3.303, -14.026], [1.956, 3.305, -14.037], [4.8, 11.332, -14.003], [4.827, 7.288, -13.964], [7.68, 3.312, -13.871], [3.443, 5.222, -12.606], [3.415, 9.331, -12.554], [3.426, 1.384, -12.551], [6.157, 9.376, -12.523], [6.255, 1.241, -12.457], [0.587, 9.289, -12.387], [6.309, 5.316, -12.351], [0.501, 1.237, -12.401], [0.54, 5.469, -12.364], [2.234, 7.238, -11.636], [7.529, 11.239, -11.611], [7.478, 7.473, -11.6], [2.159, 11.399, -11.514], [1.751, 3.325, -11.485], [4.948, 3.25, -11.404], [4.615, 9.157, -10.344], [4.79, 11.822, -10.38], [4.672, 6.45, -10.316], [7.862, 5.037, -10.009], [7.421, 2.367, -9.949], [0.691, 7.33, -9.834], [0.666, 10.239, -9.482], [3.164, 3.439, -9.138], [6.796, 8.713, -9.004], [1.783, 7.589, -7.588], [6.602, 1.597, -7.482], [3.776, 5.895, -7.523], [2.334, 1.598, -7.446], [4.459, 0.106, -7.488], [0.205, 0.092, -7.453], [8.163, 5.995, -7.368], [5.973, 7.256, -7.114], [0.0, 10.502, -5.309], [0.0, 4.501, -5.309], [4.248, 10.502, -5.309], [4.248, 4.501, -5.309], [6.372, 8.954, -5.309], [6.372, 2.953, -5.309], [2.124, 8.954, -5.309], [2.124, 2.953, -5.309], [0.0, 0.047, -3.186], [6.372, 7.501, -3.186], [0.0, 6.048, -3.186], [6.372, 1.5, -3.186], [4.248, 0.047, -3.186], [2.124, 7.501, -3.186], [4.248, 6.048, -3.186], [2.124, 1.5, -3.186], [0.0, 10.502, -1.062], [0.0, 4.501, -1.062], [4.248, 10.502, -1.062], [4.248, 4.501, -1.062], [6.372, 8.954, -1.062], [6.372, 2.953, -1.062], [2.124, 8.954, -1.062], [2.124, 2.953, -1.062], [0.0, 0.047, 1.062], [6.372, 7.501, 1.062], [0.0, 6.048, 1.062], [6.372, 1.5, 1.062], [4.248, 0.047, 1.062], [2.124, 7.501, 1.062], [4.248, 6.048, 1.062], [2.124, 1.5, 1.062], [0.0, 10.502, 3.186], [0.0, 4.501, 3.186], [4.248, 10.502, 3.186], [4.248, 4.501, 3.186], [6.372, 8.954, 3.186], [6.372, 2.953, 3.186], [2.124, 8.954, 3.186], [2.124, 2.953, 3.186], [0.0, 0.047, 5.309], [6.372, 7.501, 5.309], [0.0, 6.048, 5.309], [6.372, 1.5, 5.309], [4.248, 0.047, 5.309], [2.124, 7.501, 5.309], [4.248, 6.048, 5.309], [2.124, 1.5, 5.309], [6.347, 9.049, 7.333], [0.001, 10.536, 7.413], [6.407, 2.924, 7.435], [0.026, 4.514, 7.459], [2.154, 2.927, 7.475], [4.214, 10.523, 7.451], [2.085, 8.963, 7.438], [4.25, 4.496, 7.455], [6.187, 7.461, 9.326], [8.43, 6.22, 9.483], [6.551, 1.374, 9.504], [3.985, 6.069, 9.568], [2.269, 1.492, 9.599], [4.33, 11.922, 9.687], [0.213, 11.93, 9.674], [1.999, 7.747, 9.745], [6.798, 3.415, 11.008], [0.53, 9.605, 11.282], [5.834, 8.628, 11.513], [0.622, 4.668, 11.597], [4.485, 4.59, 11.701], [3.29, 2.23, 11.904], [4.008, 11.043, 12.427], [0.963, 7.019, 12.577], [3.504, 7.203, 13.265], [1.199, 11.324, 13.342], [7.072, 7.036, 13.391], [6.649, 11.221, 13.467], [1.178, 2.945, 13.556], [6.493, 3.04, 13.584], [2.49, 4.964, 14.254], [8.141, 9.241, 14.193], [5.309, 5.211, 14.179], [5.322, 9.072, 14.219], [8.187, 4.878, 14.225], [2.432, 9.281, 14.334], [5.274, 1.1, 14.339], [8.101, 1.186, 14.365], [2.514, 1.145, 14.492], [1.047, 7.096, 15.557], [3.866, 7.124, 15.789], [3.934, 3.136, 15.822], [6.744, 7.118, 15.797], [3.904, 11.111, 15.863], [6.703, 11.118, 15.864], [1.061, 11.14, 15.909], [1.093, 3.092, 15.97], [6.715, 3.121, 15.954], [8.15, 9.093, 17.14], [2.478, 5.156, 17.183], [5.305, 9.106, 17.175], [2.466, 9.095, 17.194], [5.308, 5.146, 17.194], [8.157, 5.156, 17.188], [5.309, 1.105, 17.212], [8.145, 1.103, 17.236], [2.496, 1.106, 17.292], [6.726, 11.098, 18.632], [6.718, 7.132, 18.616], [6.73, 3.132, 18.65], [3.897, 11.098, 18.631], [3.9, 7.128, 18.622], [3.902, 3.138, 18.617], [1.062, 11.101, 18.648], [1.058, 7.123, 18.586], [1.06, 3.132, 18.663], [5.307, 1.106, 20.032], [5.3, 9.133, 20.037], [5.308, 5.126, 20.028], [2.481, 1.12, 20.066], [2.477, 9.108, 20.045], [2.478, 5.138, 20.027], [8.143, 1.112, 20.034], [8.146, 9.1, 20.013], [8.144, 5.152, 20.026], [6.712, 11.113, 21.415], [6.714, 7.133, 21.419], [6.716, 3.118, 21.418], [3.89, 11.116, 21.484], [3.898, 7.123, 21.428], [3.896, 3.124, 21.432], [1.068, 11.11, 21.426], [1.057, 7.132, 21.44], [1.061, 3.117, 21.457]]}}, {"contact_face": "(001)", "contact_strains_percent": [1.4, -4.5], "area_angstrom2": 76.5, "formula": "Al30As18In33P20Ti42", "electron_barrier_eV": -0.24, "hole_barrier_eV": 0.99, "interface_energy_J_per_m2": 0.2, "rough_electron_barriers_at_the_semiconductors_upper_and_lower_faces_from_the_field_in_its_middle_eV": [-0.31, -0.18], "depth_of_the_deepest_atom_whose_bonding_differs_from_the_bulks_angstrom": 4.2, "k_mesh": [4, 2, 1], "largest_force_eV_per_angstrom": 0.051, "relaxation_settled": true, "thickest_mixed_layer_angstrom": 0.9, "contact_atoms": 72, "contact_atoms_over_3.6_angstrom_from_the_semiconductors": 49, "structure_from_the_learned_potential": {"lattice_angstrom": [[0.0, 6.001, 0.0], [-12.744, 0.0, 0.0], [0.701, 2.98, 38.588]], "species": ["Al", "Al", "Al", "Al", "Al", "Al", "Al", "Al", "Al", "Al", "Ti", "Ti", "Ti", "Ti", "Ti", "Ti", "Ti", "Ti", "Ti", "Ti", "P", "P", "As", "P", "As", "As", "In", "In", "Ti", "In", "In", "In", "In", "P", "P", "P", "As", "As", "As", "In", "In", "In", "In", "P", "In", "P", "In", "P", "As", "As", "As", "In", "In", "In", "In", "P", "In", "P", "In", "P", "As", "As", "As", "In", "In", "In", "In", "P", "In", "P", "In", "P", "In", "In", "As", "In", "As", "As", "P", "P", "P", "In", "In", "In", "In", "In", "Ti", "In", "As", "As", "P", "As", "P", "Ti", "Ti", "Ti", "Ti", "Ti", "Ti", "Ti", "Ti", "Ti", "Ti", "Al", "Al", "Al", "Al", "Al", "Al", "Al", "Al", "Al", "Al", "Ti", "Ti", "Ti", "Ti", "Ti", "Ti", "Ti", "Ti", "Ti", "Ti", "Al", "Al", "Al", "Al", "Al", "Al", "Al", "Al", "Al", "Al", "Ti", "Ti", "Ti", "Ti", "Ti", "Ti", "Ti", "Ti", "Ti", "Ti"], "cartesian_positions_angstrom": [[-6.687, 0.588, -14.118], [-7.989, 3.037, -14.105], [-5.394, 4.202, -14.1], [-4.104, 1.771, -14.084], [-9.258, 5.409, -14.059], [-2.827, 5.381, -14.026], [-0.292, 0.592, -13.991], [-10.525, 1.825, -14.002], [-1.565, 2.966, -13.981], [-11.763, 4.213, -13.981], [-6.089, 2.407, -12.176], [-8.579, 1.239, -12.085], [-4.802, 5.969, -12.041], [-7.281, 4.851, -12.02], [-3.529, 3.526, -12.003], [-0.916, 4.784, -11.901], [-12.405, 2.392, -11.878], [-2.265, 1.108, -11.86], [-11.077, 6.003, -11.84], [-9.807, 3.696, -11.846], [-4.44, 1.856, -10.414], [-0.259, 0.624, -10.29], [-7.863, 2.898, -10.266], [-8.859, 5.661, -10.241], [-2.97, 5.218, -10.159], [-11.83, 4.183, -9.95], [-10.455, 1.888, -9.659], [-5.526, 4.205, -9.626], [-6.542, 0.901, -9.617], [-1.735, 2.864, -9.55], [-0.028, 5.996, -7.561], [-4.227, 5.967, -7.494], [-8.491, 5.908, -7.474], [-2.134, 1.532, -7.39], [-6.374, 1.432, -7.321], [-10.589, 1.32, -7.266], [-8.496, 4.501, -5.309], [-4.248, 4.501, -5.309], [-12.744, 4.501, -5.309], [-10.62, 2.953, -5.309], [-6.372, 2.953, -5.309], [-2.124, 2.953, -5.309], [-8.496, 0.047, -3.186], [-10.62, 1.5, -3.186], [-4.248, 0.047, -3.186], [-6.372, 1.5, -3.186], [-12.744, 0.047, -3.186], [-2.124, 1.5, -3.186], [-8.496, 4.501, -1.062], [-4.248, 4.501, -1.062], [-12.744, 4.501, -1.062], [-10.62, 2.953, -1.062], [-6.372, 2.953, -1.062], [-2.124, 2.953, -1.062], [-8.496, 0.047, 1.062], [-10.62, 1.5, 1.062], [-4.248, 0.047, 1.062], [-6.372, 1.5, 1.062], [-12.744, 0.047, 1.062], [-2.124, 1.5, 1.062], [-8.496, 4.501, 3.186], [-4.248, 4.501, 3.186], [-12.744, 4.501, 3.186], [-10.62, 2.953, 3.186], [-6.372, 2.953, 3.186], [-2.124, 2.953, 3.186], [-8.496, 0.047, 5.309], [-10.62, 1.5, 5.309], [-4.248, 0.047, 5.309], [-6.372, 1.5, 5.309], [-12.744, 0.047, 5.309], [-2.124, 1.5, 5.309], [-10.646, 3.044, 7.348], [-2.122, 3.001, 7.352], [-4.267, 4.453, 7.432], [-6.368, 2.893, 7.442], [-8.465, 4.48, 7.447], [-0.029, 4.562, 7.534], [-2.218, 1.53, 9.419], [-10.64, 1.598, 9.424], [-6.318, 1.318, 9.48], [-8.581, 5.999, 9.598], [-0.066, 0.19, 9.615], [-4.163, 5.853, 9.617], [-5.676, 2.2, 11.754], [-2.338, 2.419, 11.767], [-10.981, 1.383, 11.79], [-9.691, 4.84, 11.946], [-3.703, 4.924, 12.218], [-12.256, 3.446, 12.332], [-0.519, 0.207, 12.416], [-8.658, 2.416, 12.445], [-7.196, 5.813, 12.747], [-1.462, 4.299, 13.927], [-2.748, 0.607, 13.981], [-4.104, 2.963, 14.026], [-11.646, 5.404, 14.157], [-5.34, 5.344, 14.184], [-0.216, 1.822, 14.213], [-9.175, 0.571, 14.292], [-10.454, 2.973, 14.3], [-6.679, 1.713, 14.293], [-7.899, 4.132, 14.322], [-2.167, 2.41, 16.154], [-3.394, 4.784, 16.16], [-4.652, 1.176, 16.193], [-0.911, 5.985, 16.197], [-5.932, 3.557, 16.254], [-12.382, 3.616, 16.245], [-11.1, 1.173, 16.292], [-9.816, 4.78, 16.309], [-8.537, 2.36, 16.34], [-7.238, 5.954, 16.336], [-10.466, 2.984, 18.338], [-9.179, 0.573, 18.356], [-7.876, 4.168, 18.347], [-0.28, 1.792, 18.289], [-11.752, 5.386, 18.322], [-4.027, 2.968, 18.297], [-2.783, 0.576, 18.304], [-1.531, 4.19, 18.309], [-6.579, 1.767, 18.331], [-5.295, 5.364, 18.316], [-9.823, 4.781, 20.396], [-8.534, 2.382, 20.392], [-7.245, 5.976, 20.392], [-12.364, 3.579, 20.398], [-11.102, 1.18, 20.396], [-3.412, 4.773, 20.398], [-2.142, 2.373, 20.397], [-0.878, 5.983, 20.401], [-5.96, 3.576, 20.393], [-4.682, 1.173, 20.394], [-10.461, 2.985, 22.466], [-9.194, 0.593, 22.454], [-7.92, 4.19, 22.459], [-0.23, 1.771, 22.503], [-11.718, 5.379, 22.506], [-4.041, 2.964, 22.462], [-2.757, 0.562, 22.48], [-1.493, 4.164, 22.478], [-6.627, 1.782, 22.44], [-5.332, 5.376, 22.458]]}, "structure_relaxed_in_r2scan": {"lattice_angstrom": [[0.0, 6.001, 0.0], [-12.744, 0.0, 0.0], [0.7, 2.989, 38.555]], "species": ["Al", "Al", "Al", "Al", "Al", "Al", "Al", "Al", "Al", "Al", "Ti", "Ti", "Ti", "Ti", "Ti", "Ti", "Ti", "Ti", "Ti", "Ti", "P", "P", "As", "P", "As", "As", "In", "In", "Ti", "In", "In", "In", "In", "P", "P", "P", "As", "As", "As", "In", "In", "In", "In", "P", "In", "P", "In", "P", "As", "As", "As", "In", "In", "In", "In", "P", "In", "P", "In", "P", "As", "As", "As", "In", "In", "In", "In", "P", "In", "P", "In", "P", "In", "In", "As", "In", "As", "As", "P", "P", "P", "In", "In", "In", "In", "In", "Ti", "In", "As", "As", "P", "As", "P", "Ti", "Ti", "Ti", "Ti", "Ti", "Ti", "Ti", "Ti", "Ti", "Ti", "Al", "Al", "Al", "Al", "Al", "Al", "Al", "Al", "Al", "Al", "Ti", "Ti", "Ti", "Ti", "Ti", "Ti", "Ti", "Ti", "Ti", "Ti", "Al", "Al", "Al", "Al", "Al", "Al", "Al", "Al", "Al", "Al", "Ti", "Ti", "Ti", "Ti", "Ti", "Ti", "Ti", "Ti", "Ti", "Ti"], "cartesian_positions_angstrom": [[-6.68, 0.576, -14.097], [-7.966, 3.015, -14.086], [-5.376, 4.174, -14.082], [-4.074, 1.778, -14.078], [-9.25, 5.382, -14.06], [-2.805, 5.367, -14.034], [-0.274, 0.576, -14.001], [-10.5, 1.798, -14.005], [-1.546, 2.954, -13.991], [-11.745, 4.185, -13.999], [-6.063, 2.385, -12.149], [-8.572, 1.196, -12.057], [-4.776, 5.962, -12.083], [-7.274, 4.829, -12.02], [-3.487, 3.539, -11.959], [-0.886, 4.771, -11.935], [-12.388, 2.352, -11.874], [-2.234, 1.114, -11.904], [-11.063, 5.966, -11.861], [-9.8, 3.671, -11.836], [-4.417, 1.799, -10.401], [-0.243, 0.561, -10.271], [-7.836, 2.902, -10.277], [-8.84, 5.622, -10.163], [-2.864, 5.249, -10.124], [-11.805, 4.189, -9.966], [-10.44, 1.856, -9.698], [-5.47, 4.225, -9.678], [-6.556, 0.892, -9.627], [-1.687, 2.849, -9.58], [-0.095, 6.036, -7.543], [-4.303, 5.953, -7.531], [-8.531, 5.923, -7.465], [-2.189, 1.56, -7.395], [-6.424, 1.429, -7.304], [-10.633, 1.337, -7.271], [-8.496, 4.501, -5.309], [-4.248, 4.501, -5.309], [-12.744, 4.501, -5.309], [-10.62, 2.953, -5.309], [-6.372, 2.953, -5.309], [-2.124, 2.953, -5.309], [-8.496, 0.047, -3.186], [-10.62, 1.5, -3.186], [-4.248, 0.047, -3.186], [-6.372, 1.5, -3.186], [-12.744, 0.047, -3.186], [-2.124, 1.5, -3.186], [-8.496, 4.501, -1.062], [-4.248, 4.501, -1.062], [-12.744, 4.501, -1.062], [-10.62, 2.953, -1.062], [-6.372, 2.953, -1.062], [-2.124, 2.953, -1.062], [-8.496, 0.047, 1.062], [-10.62, 1.5, 1.062], [-4.248, 0.047, 1.062], [-6.372, 1.5, 1.062], [-12.744, 0.047, 1.062], [-2.124, 1.5, 1.062], [-8.496, 4.501, 3.186], [-4.248, 4.501, 3.186], [-12.744, 4.501, 3.186], [-10.62, 2.953, 3.186], [-6.372, 2.953, 3.186], [-2.124, 2.953, 3.186], [-8.496, 0.047, 5.309], [-10.62, 1.5, 5.309], [-4.248, 0.047, 5.309], [-6.372, 1.5, 5.309], [-12.744, 0.047, 5.309], [-2.124, 1.5, 5.309], [-10.657, 3.057, 7.356], [-2.153, 3.01, 7.358], [-4.294, 4.477, 7.433], [-6.379, 2.885, 7.469], [-8.473, 4.5, 7.451], [-0.054, 4.562, 7.512], [-2.256, 1.557, 9.436], [-10.696, 1.588, 9.402], [-6.368, 1.363, 9.546], [-8.646, 6.011, 9.631], [-0.118, 0.195, 9.605], [-4.216, 5.895, 9.634], [-5.69, 2.373, 11.8], [-2.363, 2.401, 11.809], [-11.0, 1.384, 11.799], [-9.689, 4.813, 11.957], [-3.671, 4.918, 12.175], [-12.235, 3.449, 12.361], [-0.469, 0.169, 12.347], [-8.682, 2.348, 12.416], [-7.164, 5.849, 12.743], [-1.431, 4.283, 13.953], [-2.721, 0.588, 13.995], [-4.058, 2.964, 14.065], [-11.635, 5.386, 14.167], [-5.306, 5.363, 14.17], [-0.198, 1.786, 14.176], [-9.156, 0.547, 14.318], [-10.436, 2.949, 14.292], [-6.656, 1.716, 14.341], [-7.867, 4.117, 14.291], [-2.126, 2.394, 16.161], [-3.366, 4.783, 16.174], [-4.636, 1.159, 16.196], [-0.89, 5.971, 16.207], [-5.911, 3.573, 16.241], [-12.36, 3.596, 16.243], [-11.091, 1.156, 16.278], [-9.795, 4.753, 16.301], [-8.524, 2.344, 16.328], [-7.222, 5.936, 16.314], [-10.445, 2.969, 18.321], [-9.158, 0.555, 18.336], [-7.853, 4.156, 18.307], [-0.258, 1.775, 18.283], [-11.728, 5.376, 18.309], [-4.014, 2.965, 18.251], [-2.771, 0.572, 18.293], [-1.51, 4.177, 18.31], [-6.558, 1.762, 18.278], [-5.28, 5.36, 18.292], [-9.795, 4.764, 20.372], [-8.502, 2.371, 20.372], [-7.222, 5.966, 20.371], [-12.342, 3.566, 20.381], [-11.08, 1.167, 20.378], [-3.414, 4.762, 20.379], [-2.135, 2.365, 20.382], [-0.859, 5.975, 20.381], [-5.945, 3.568, 20.375], [-4.668, 1.175, 20.378], [-10.439, 2.971, 22.433], [-9.166, 0.577, 22.422], [-7.896, 4.176, 22.458], [-0.216, 1.76, 22.47], [-11.695, 5.368, 22.47], [-4.03, 2.959, 22.476], [-2.75, 0.56, 22.441], [-1.482, 4.166, 22.441], [-6.603, 1.775, 22.442], [-5.319, 5.368, 22.446]]}}, {"contact_face": "(001)", "contact_strains_percent": [6.8, 0.8], "area_angstrom2": 51.0, "formula": "Al18As12In22P14Ti26", "electron_barrier_eV": -0.25, "hole_barrier_eV": 1.0, "interface_energy_J_per_m2": 0.15, "depth_of_the_deepest_atom_whose_bonding_differs_from_the_bulks_angstrom": 4.3, "k_mesh": [4, 4, 1], "largest_force_eV_per_angstrom": 0.072, "relaxation_settled": true, "thickest_mixed_layer_angstrom": 1.4, "contact_atoms": 44, "contact_atoms_over_3.6_angstrom_from_the_semiconductors": 26, "structure_from_the_learned_potential": {"lattice_angstrom": [[0.0, 6.001, 0.0], [-8.496, 0.0, 0.0], [-4.241, 0.05, 38.919]], "species": ["Al", "Al", "Al", "Al", "Al", "Al", "Ti", "Ti", "Ti", "Ti", "Ti", "Ti", "P", "P", "As", "As", "Ti", "In", "In", "In", "P", "P", "In", "As", "As", "In", "In", "In", "P", "In", "P", "As", "As", "In", "In", "In", "P", "In", "P", "As", "As", "In", "In", "In", "P", "In", "P", "In", "In", "As", "As", "P", "P", "In", "In", "In", "In", "Ti", "As", "As", "P", "P", "Ti", "Ti", "Ti", "Ti", "Ti", "Ti", "Al", "Al", "Al", "Al", "Al", "Al", "Ti", "Ti", "Ti", "Ti", "Ti", "Ti", "Al", "Al", "Al", "Al", "Al", "Al", "Ti", "Ti", "Ti", "Ti", "Ti", "Ti"], "cartesian_positions_angstrom": [[0.002, 5.492, -14.558], [0.005, 2.576, -14.505], [-2.887, 2.532, -14.47], [-5.634, 2.532, -14.471], [-2.888, 5.498, -14.438], [-5.628, 5.495, -14.42], [-1.364, 1.015, -12.696], [-7.118, 1.025, -12.632], [-1.405, 4.05, -12.582], [-7.161, 4.071, -12.561], [-4.242, 3.953, -12.334], [-4.251, 0.965, -12.268], [-5.934, 2.51, -11.193], [-2.548, 2.441, -11.137], [-0.03, 5.628, -10.935], [-4.248, 5.368, -10.121], [-2.079, 0.546, -9.725], [-6.488, 3.703, -9.002], [-1.976, 3.698, -8.888], [-8.254, 5.736, -7.679], [-2.018, 1.415, -7.436], [-6.417, 1.578, -7.426], [-4.351, 0.137, -7.427], [-4.248, 4.501, -5.309], [-8.496, 4.501, -5.309], [-6.372, 2.953, -5.309], [-2.124, 2.953, -5.309], [-4.248, 0.047, -3.186], [-6.372, 1.5, -3.186], [-8.496, 0.047, -3.186], [-2.124, 1.5, -3.186], [-4.248, 4.501, -1.062], [-8.496, 4.501, -1.062], [-6.372, 2.953, -1.062], [-2.124, 2.953, -1.062], [-4.248, 0.047, 1.062], [-6.372, 1.5, 1.062], [-8.496, 0.047, 1.062], [-2.124, 1.5, 1.062], [-4.248, 4.501, 3.186], [-8.496, 4.501, 3.186], [-6.372, 2.953, 3.186], [-2.124, 2.953, 3.186], [-4.248, 0.047, 5.309], [-6.372, 1.5, 5.309], [-8.496, 0.047, 5.309], [-2.124, 1.5, 5.309], [-6.339, 3.013, 7.361], [-2.169, 2.976, 7.362], [-4.242, 4.574, 7.486], [-0.007, 4.522, 7.528], [-2.19, 1.631, 9.511], [-6.258, 1.484, 9.549], [-0.104, 0.24, 9.562], [-3.986, 5.78, 9.881], [-6.248, 3.749, 10.998], [-2.216, 3.725, 11.097], [-6.323, 0.594, 11.832], [-8.492, 5.418, 12.23], [-4.274, 5.679, 13.061], [-6.788, 2.49, 13.254], [-1.681, 2.562, 13.303], [-8.492, 1.017, 14.391], [-8.487, 4.007, 14.454], [-2.904, 4.125, 14.68], [-5.647, 4.099, 14.703], [-2.862, 1.08, 14.752], [-5.608, 1.068, 14.819], [-1.374, 5.546, 16.542], [-7.129, 5.549, 16.559], [-1.378, 2.584, 16.589], [-7.128, 2.585, 16.59], [-4.234, 2.628, 16.625], [-4.238, 5.543, 16.675], [-2.817, 4.075, 18.578], [-8.497, 4.068, 18.575], [-5.678, 4.071, 18.579], [-2.818, 1.076, 18.544], [-8.497, 1.057, 18.565], [-5.676, 1.076, 18.532], [-4.25, 5.597, 20.519], [-1.42, 5.586, 20.519], [-7.072, 5.586, 20.52], [-4.248, 2.555, 20.52], [-1.417, 2.556, 20.519], [-7.076, 2.554, 20.519], [-2.817, 4.075, 22.462], [-8.498, 4.069, 22.467], [-5.679, 4.07, 22.463], [-2.818, 1.075, 22.497], [-8.497, 1.056, 22.476], [-5.676, 1.075, 22.509]]}, "structure_relaxed_in_r2scan": {"lattice_angstrom": [[0.0, 6.001, 0.0], [-8.496, 0.0, 0.0], [-4.237, 0.036, 38.89]], "species": ["Al", "Al", "Al", "Al", "Al", "Al", "Ti", "Ti", "Ti", "Ti", "Ti", "Ti", "P", "P", "As", "As", "Ti", "In", "In", "In", "P", "P", "In", "As", "As", "In", "In", "In", "P", "In", "P", "As", "As", "In", "In", "In", "P", "In", "P", "As", "As", "In", "In", "In", "P", "In", "P", "In", "In", "As", "As", "P", "P", "In", "In", "In", "In", "Ti", "As", "As", "P", "P", "Ti", "Ti", "Ti", "Ti", "Ti", "Ti", "Al", "Al", "Al", "Al", "Al", "Al", "Ti", "Ti", "Ti", "Ti", "Ti", "Ti", "Al", "Al", "Al", "Al", "Al", "Al", "Ti", "Ti", "Ti", "Ti", "Ti", "Ti"], "cartesian_positions_angstrom": [[-0.006, 5.496, -14.564], [0.01, 2.62, -14.502], [-2.897, 2.565, -14.461], [-5.64, 2.574, -14.458], [-2.899, 5.508, -14.437], [-5.633, 5.5, -14.416], [-1.359, 1.045, -12.724], [-7.141, 1.037, -12.67], [-1.399, 4.093, -12.576], [-7.169, 4.108, -12.536], [-4.235, 3.941, -12.277], [-4.258, 0.996, -12.256], [-5.963, 2.5, -11.183], [-2.521, 2.441, -11.138], [-0.032, 5.675, -10.936], [-4.279, 5.356, -10.106], [-2.093, 0.516, -9.735], [-6.544, 3.678, -8.991], [-1.932, 3.668, -8.878], [-8.253, 5.707, -7.711], [-2.009, 1.407, -7.419], [-6.406, 1.559, -7.421], [-4.312, 0.155, -7.431], [-4.248, 4.501, -5.309], [-8.496, 4.501, -5.309], [-6.372, 2.953, -5.309], [-2.124, 2.953, -5.309], [-4.248, 0.047, -3.186], [-6.372, 1.5, -3.186], [-8.496, 0.047, -3.186], [-2.124, 1.5, -3.186], [-4.248, 4.501, -1.062], [-8.496, 4.501, -1.062], [-6.372, 2.953, -1.062], [-2.124, 2.953, -1.062], [-4.248, 0.047, 1.062], [-6.372, 1.5, 1.062], [-8.496, 0.047, 1.062], [-2.124, 1.5, 1.062], [-4.248, 4.501, 3.186], [-8.496, 4.501, 3.186], [-6.372, 2.953, 3.186], [-2.124, 2.953, 3.186], [-4.248, 0.047, 5.309], [-6.372, 1.5, 5.309], [-8.496, 0.047, 5.309], [-2.124, 1.5, 5.309], [-6.327, 3.002, 7.386], [-2.171, 2.971, 7.383], [-4.247, 4.578, 7.476], [-0.002, 4.518, 7.518], [-2.175, 1.605, 9.524], [-6.249, 1.47, 9.546], [-0.062, 0.24, 9.571], [-3.994, 5.751, 9.908], [-6.203, 3.715, 10.996], [-2.278, 3.704, 11.107], [-6.338, 0.558, 11.859], [-8.532, 5.404, 12.229], [-4.273, 5.721, 13.07], [-6.76, 2.486, 13.265], [-1.706, 2.546, 13.306], [-8.498, 1.04, 14.387], [-8.474, 3.985, 14.408], [-2.908, 4.15, 14.669], [-5.636, 4.134, 14.704], [-2.88, 1.082, 14.798], [-5.598, 1.088, 14.851], [-1.375, 5.544, 16.548], [-7.136, 5.55, 16.567], [-1.382, 2.614, 16.588], [-7.135, 2.606, 16.591], [-4.228, 2.659, 16.632], [-4.243, 5.539, 16.694], [-2.809, 4.091, 18.591], [-8.5, 4.08, 18.572], [-5.685, 4.089, 18.575], [-2.815, 1.09, 18.526], [-8.502, 1.062, 18.547], [-5.68, 1.091, 18.516], [-4.25, 5.617, 20.511], [-1.423, 5.615, 20.512], [-7.074, 5.61, 20.511], [-4.255, 2.552, 20.511], [-1.419, 2.548, 20.511], [-7.071, 2.551, 20.511], [-2.808, 4.088, 22.43], [-8.5, 4.077, 22.449], [-5.686, 4.086, 22.447], [-2.814, 1.088, 22.497], [-8.502, 1.059, 22.475], [-5.68, 1.088, 22.507]]}}], "notes_on_the_results": {"notes": ["in cells 1, 2, 3 and 4 the two interfaces together are rich in the semiconductor's anions, as the search could choose among a face's endings and add atoms; a real contact with fewer to draw on could have another barrier", "at electron barriers under 0.10 eV the Fermi level is inside r²SCAN's own conduction band, whose electrons may hold the barrier up", "in 1 of its 4 cells the two crystals have mixed, so the interface isn't abrupt: the barrier there is that of the mixed layer found, and not of the contact's own crystal and face, and the interface energy includes the heat of that reaction, as far as this thin cell and short search let it go", "the search could add or remove atoms at the chemical potentials given, as if from a reservoir, and the interface energy includes what that gained; had the two crystals been their only source, with pure elements left over or the alloy's proportions shifted, the same cells would give 0.86 J/m², or less if those elements reacted in turn"]}, "run_times": ["structure search with the learned potential PET-MAD, 7 runs (89 to 192 atoms): 398 to 1,527 s each on 16 vCPUs (AMD EPYC, Intel Xeon).", "r²SCAN relaxation in our DFT code, 4 runs (92 to 182 atoms): 157 to 446 s each on 16 vCPUs (Intel Xeon).", "r²SCAN single point in our DFT code (180 atoms): 341 s on 60 vCPUs (AMD EPYC).", "r²SCAN single point in our DFT code (182 atoms): 149 s on 60 vCPUs (AMD EPYC).", "r²SCAN single point in our DFT code, 2 runs (92 to 143 atoms): 86 to 191 s each on 16 vCPUs (Intel Xeon)."]}